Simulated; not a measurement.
{"formula": "Cs2ThW3O12", "space_group": "R-3m", "property": "orbital make-up of the electronic states", "method": {"name": "r²SCAN, with Löwdin's projections of the states", "program": "our DFT code", "known_error": "In our tests on 61 crystals, our DFT code and VASP agreed within 0.05 eV on a centre and 1 point on a share nine times in ten, but another choice of orbitals often changes a share by 10 to 60% of itself, and typically moves a centre by 0.1 eV, or by 0.3 for an early metal's d and 0.7 for a metal's p."}, "notes": ["Our DFT code projects the states on free atoms' orbitals, made orthogonal by Löwdin's method, and our own script averages over energy, so counts and shares are approximate.", "A shell's centre is the mean energy of the middle 80% of its filled states, over all its element's atoms, and its marks are the means around their 10% and 90% points. Its count includes its share of the bonds, so a formally empty shell has one too.", "What a shell has below the lowest energy that is counted, as in the 2s bands of N, O and F, is left out, so its count can be short.", "Energies are from the valence-band top, and states are counted down to −12 eV, or −17 for Cs 5p. A shell may have gaps between its marks, so its centre is a mean and needn't be a level. Weight in a distant band can pull a mark far out, and the centre too.", "The shares of the highest filled and the lowest empty state are means over any states that are degenerate with them. Those within 0.3 eV can differ, since a flatter band nearby can outweigh that state.", "In reality the 5f states of Th are much changed by spin–orbit coupling and by correlation, which are left out, so their figures are only a rough guide.", "The rest of the states lies in shells that aren't named, such as most elements' outer s, or in no orbital, as between the atoms. Most metals' empty p shells aren't projected on, so their neighbours' counts and shares take in part of that weight.", "The empty d shell of Cs isn't projected on, so the other atoms' shares take in part of that weight.", "The d shell of Th is wide enough to take in part of the neighbours' states, so its weight in the filled states can be too high.", "The f shell of Th is empty in the free atom, so its count is mixed in from other states, and its weight in the filled states depends much on the projection.", "The remaining notes are on the crystal's structure and ground state.", "The gap in r²SCAN is typically 20 to 30% too narrow, by our tests.", "With spin–orbit coupling a gap in r²SCAN is usually too narrow, so it needn't be nearer the real one than the gap without."], "structure": {"cell": {"a": 7.394, "c": 19.232}, "sites": [["Cs", "6c", 0, 0, 0.3824], ["Th", "3a", 0, 0, 0], ["W", "9d", 0.5, 0, 0.5], ["O", "18h", 0.1218, 0.8782, 0.1763], ["O", "18h", 0.1463, 0.8537, 0.9304]], "relaxed_in": "r²SCAN", "starting_structure": "a calculated one from the Alexandria database"}, "values": {"filled_shells": {"Cs 5p": {"electrons_per_atom": 6.0, "centre_eV": -6.81, "lower_mark_eV": -7.0, "upper_mark_eV": -6.3}, "Th 6d": {"electrons_per_atom": 1.4, "centre_eV": -2.86, "lower_mark_eV": -5.2, "upper_mark_eV": -1.1}, "Th 5f": {"electrons_per_atom": 0.7, "centre_eV": -1.73, "lower_mark_eV": -4.1, "upper_mark_eV": -0.6}, "W 5d": {"electrons_per_atom": 3.0, "centre_eV": -4.47, "lower_mark_eV": -6.5, "upper_mark_eV": -2.6}, "O 2p": {"electrons_per_atom": 4.8, "centre_eV": -2.49, "lower_mark_eV": -5.3, "upper_mark_eV": -0.7}}, "shares_within_0.3_eV_of_the_valence_band_top_percent": {"O 2p": 95, "Th 5f": 1, "the rest": 3}, "shares_within_0.3_eV_of_the_conduction_band_bottom_percent": {"W 5d": 70, "O 2p": 26, "the rest": 4}, "shares_of_the_highest_filled_state_percent": {"O 2p": 94, "Th 5f": 1, "the rest": 4}, "shares_of_the_lowest_empty_state_percent": {"W 5d": 74, "O 2p": 22, "the rest": 4}}, "ground_state": {"method": "r²SCAN", "program": "our DFT code", "energy_above_hull_meV_per_atom": 60, "magnetic_order": "none"}, "notes_on_the_results": {"notes": ["The highest energy at which Cs 5p holds most of the states is −6.61 eV, with no empty range between that and the next filled states.", "These states are calculated without spin–orbit coupling, which would split Cs 5p, Th 5f, Th 6d and W 5d."]}, "run_times": {"this_property": ["Our DFT code, r²SCAN single point with density of states (18 atoms, 4×4×4 k-mesh, 9×9×9 k-mesh for the density of states): 26 s on 16 vCPUs (Intel Xeon)."]}}